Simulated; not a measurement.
{"formula": "TiSn2O4", "space_group": "P4_2/mbc", "property": "band gap's change with temperature", "method": {"name": "the non-adiabatic theory of Allen, Heine and Cardona, with r²SCAN's electrons and harmonic phonons from displaced atoms in a supercell", "program": "VASP 6.6.1, with our DFT code for the Born charges, the electronic permittivity and the expansion's effect on the gap; UPET 0.3.1 for the learned potentials; phonopy 4.13.0 to test the phonons; and our own scripts for the force constants, the longest polar waves, Fröhlich's estimate and the expansion", "known_error": "In our tests on tetrahedral group IV, III–V and II–VI semiconductors, 12 slopes near 300 K were typically 12% off measurement, mostly too gentle, and 15 zero-point shifts 40% off (most against the values in Miglio et al., arXiv:2011.12765), mostly too large in size, but other crystals may err far more: in LiH the method missed nearly all of the gap's measured fall from 0 to 300 K."}, "notes": ["The thermal expansion is by the quasi-harmonic approximation to first order, in the learned potential PET-MAD, on a structure that the potential relaxed and DFT didn't. Its strains are put on the cell that is given, and DFT gives their effect on the gap.", "Such potentials' expansions are typically 10 to 20% off measurement, and sometimes far more, and they often err on which axis expands more.", "The phonons were calculated in one supercell, of 56 atoms and with one wave vector for its electrons, and interpolated to a mesh of 10×10×12, with a correction for longer polar waves.", "A broadening of the levels by 20 meV leaves the polar phonons' part of the slope unsure by about 20%, and usually too steep.", "Each shift, and each change of the cell, is from the static crystal, whose atoms are at rest. A band edge's shift is positive upward in energy. The edges' wave vectors are the ground state's, and a real or warm crystal may order its valleys otherwise. Excitons, spin–orbit coupling and the phonons' anharmonicity are left out.", "The real gap of some compounds of divalent Sn widens with warming. If this is such a crystal, even the slope's sign may be wrong. After our tests, and with our DFT code, this method gave PbTe +0.03 meV/K in all and −0.08 at a fixed lattice, against a measured +0.3 to +0.5 (quoted in arXiv:1809.02643).", "Fröhlich's binding, αħω, is what the field of the polar phonons alone would give a carrier at its band edge, and is only for comparison. Its mass is the square of the mean of √m over directions and over the edge's bands, a polar phonon's energy from the edge.", "A band edge's k is in the reciprocal vectors of the cell that is given.", "The remaining notes are on the crystal's structure and ground state.", "The gap in r²SCAN is typically 20 to 30% too narrow, by our tests."], "caution": "Some of these results are doubtful; see the notes after them.", "values": {"slope_at_300_K_meV_per_K": null, "zero_point_shift_meV": null, "shift_at_300_K_meV": null}, "structure": {"cell": {"a": 8.535, "c": 5.922}, "sites": [["Ti", "4d", 0, 0.5, 0.25], ["Sn", "8h", 0.148, 0.1633, 0], ["O", "8g", 0.3366, 0.8366, 0.25], ["O", "8h", 0.0979, 0.6191, 0]], "relaxed_in": "r²SCAN", "starting_structure": "a calculated one from the Materials Project"}, "ground_state": {"method": "r²SCAN", "program": "our DFT code", "energy_above_hull_meV_per_atom": 23, "band_gap_eV": 1.23, "band_gap_with_spin_orbit_eV": 1.22, "magnetic_order": "none"}, "notes_on_the_results": {"notes": ["No value is given.", "In r²SCAN a phonon branch is imaginary or nearly so between the wave vectors that were calculated.", "Either the crystal is close to a distortion or the interpolation fails, and harmonic averages can't be trusted.", "The run's numbers follow all the same, and may be far off.", "At a fixed lattice, zero-point motion moves the valence edge (at a point near k = (0.3, 0, 0)) by +142 meV and the conduction edge (at Γ) by −195, and so the gap by −337.", "At 300 K these are +149, −204 and −353 meV.", "For comparison, the long-range field of polar phonons alone would bind a hole by 118 meV (α = 2.2, with ⟨√m⟩² = 1 electron masses), and an electron by 143 meV (α = 2.6, with ⟨√m⟩² = 1.6 electron masses).", "That is Fröhlich's αħω, with ε∞ = 6.5, ε₀ = 50.3 and a mean polar phonon of 55 meV.", "The phonons' mean energy is 38 meV.", "The atoms' root mean square displacements along one axis at 0 and 300 K are, in pm: O 5.9 and 10.2; Ti 4.3 and 8.8; Sn 3.9 and 10.1.", "The crystal distorts, or has imaginary modes at rest or under a slight strain, in the learned potential PET-OMAD, which relaxes the structure in place of DFT.", "The expansion changes the volume by +0.66% at 0 K and +1.06% at 300 K, by which temperature it has changed a by +0.22% and c by +0.61%.", "That would move the gap by +13 meV at 0 K and +20 meV at 300 K, with a slope of +0.042 meV/K.", "A check by a second learned potential gave no usable result.", "At a fixed lattice, the gap changes by −0.294 meV/K near 300 K.", "With that expansion, which is itself unsure, the gap's shifts at 0 and 300 K would be −324 and −332 meV, with a slope of −0.252 meV/K.", "None of these shifts is settled.", "Halving that mesh moves the shifts at 0 and 300 K by 12 and 17 meV, and the slope by 0.02 meV/K.", "The valence edge's shift was taken 0.07 Å⁻¹ from it, at the nearest point that the sums' meshes hold, which makes it less sure.", "Some phonons come out imaginary or next to zero from the interpolation, and the imaginary ones are left out.", "A second run, in a wider supercell, could outlast the 20 hours that a run is given here.", "In VASP's runs for the vibrations, the gap between the wave vectors of the ground state's edges is 1.23 eV before any shift."]}, "run_times": {"this_property": ["Our DFT code, r²SCAN single point, 5 runs (28 atoms): from 14 s (54 k-points) to 30 s (90 k-points) on 4 vCPUs (AMD EPYC), summing to 2.1 min.", "Our DFT code, r²SCAN DFPT permittivity and Born charges with their ground state (28 atoms, 54 k-points, further k-points of its own for the field's response): 76 s on 16 vCPUs (AMD EPYC).", "The learned potential PET-OMAD, relaxation, and quasi-harmonic phonons in supercells (28-atom unit cell): 7.3 min on 4 vCPUs (AMD EPYC).", "The learned potential PET-MAD, relaxation, and quasi-harmonic phonons in supercells (28-atom unit cell): 8.7 min on 4 vCPUs (AMD EPYC).", "Our DFT code, r²SCAN single point with band energies, 4 runs (28 atoms, 24 k-points, bands at 32 k-points): 8 to 13 s each on 16 vCPUs (AMD EPYC), summing to 43 s.", "The learned potential PET-OMat, relaxation, and quasi-harmonic phonons in supercells (28-atom unit cell): 5.8 min on 4 vCPUs (AMD EPYC)."]}}